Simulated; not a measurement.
{"formula": "K4HgF6", "space_group": "R-3c", "property": "Bader charges", "method": {"name": "r²SCAN, with Bader's analysis of the density", "program": "our DFT code", "known_error": "In our tests on over 100 crystals, our DFT code's and VASP's mean charges of an element differed by 0.01 e in the median, and by about 0.3 e at most, in perchlorates, where our DFT code's match a calculation with all the electrons."}, "notes": ["A Bader charge is not an oxidation state: in a salt it's usually smaller, and in an alloy it also counts how the atoms share the space.", "Our own script averages the atoms' charges, and gives any maximum of the density on a bond between two like atoms of a non-metal or metalloid to those atoms.", "The values leave out spin–orbit coupling.", "The remaining notes are on the crystal's structure and ground state.", "The gap of a halide in r²SCAN is typically 25 to 35% too narrow, by our tests."], "values": {"mean_charges_e": {"K": 0.89, "Hg": 1.22, "F": -0.8}, "mean_basin_volumes_Å3": {"K": 19.4, "Hg": 16.9, "F": 16.7}}, "structure": {"cell": {"a": 10.325, "c": 12.816}, "sites": [["K", "6a", 0, 0, 0.25], ["K", "18e", 0.3668, 0, 0.25], ["Hg", "6b", 0, 0, 0], ["F", "36f", 0.0284, 0.1927, 0.3943]], "relaxed_in": "r²SCAN", "starting_structure": "a calculated one from the Alexandria database"}, "ground_state": {"method": "r²SCAN", "program": "our DFT code", "energy_above_hull_meV_per_atom": 11, "magnetic_order": "none"}, "run_times": {"this_property": ["Our DFT code, r²SCAN single point with Bader charges (22 atoms, 108 k-points): 13 s on 4 vCPUs (AMD EPYC)."]}}